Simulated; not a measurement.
{"formula": "(H3O)LiSO4", "space_group": "Pna2_1", "property": "Seebeck coefficient against doping and temperature", "of": {"carriers": "electrons"}, "method": {"name": "Boltzmann equation at a constant relaxation time, on HSE06's bands with spin–orbit coupling, as our own script fitted them to its levels and r²SCAN's", "program": "The DFT code and BoltzTraP2 26.3.1", "known_error": "In our only tests with gaps over 1 eV in r²SCAN, on three oxides and TiCoSb, whose gaps reach 2.2 eV, it fell short of all 14 measured coefficients, typically by a third. Our checks add no k-points between the lines that a note describes, so a value can occasionally be off by several times what they show, above all where many bands cross near an edge, as in a supercell."}, "notes": ["Each mass is that of one parabolic band with as many electrons and the same conductivity or Seebeck coefficient.", "The values without an axis are for grains of all orientations side by side.", "While one sign of carrier conducts, the coefficient depends on how the relaxation time changes with energy, and not on its length. The second set of values has scattering in proportion to the density of states, which in doped crystals missed measurements by more, nearly always falling short, and sometimes had the wrong sign.", "The highest power factor is sought among the dopings of 10¹⁷ to 10²¹ per cm³ that give the coefficient the carriers' own sign, and leave the Fermi level within 0.5 eV of the gap.", "Doping only moves the Fermi level in the static crystal's bands, which is crude at 10²¹ per cm³. Phonon drag and polarons are left out, and whether the crystal can be so doped or so heated isn't calculated.", "The remaining notes are on the crystal's structure and ground state.", "The gap in r²SCAN is typically 20 to 30% too narrow, by our tests."], "values": {"net_doping_per_cm3": [1e+18, 1e+19, 1e+20, 1e+21], "seebeck_coefficient_microvolt_per_K": {"300 K": [-424, -232, -79, null], "600 K": [-514, -318, -139, null], "900 K": [-568, -370, -183, null]}, "seebeck_coefficient_with_scattering_by_density_of_states_microvolt_per_K": {"300 K": [-380, -190, -54, null], "600 K": [-468, -273, -103, null], "900 K": [-520, -323, -141, null]}, "seebeck_coefficient_by_axis_microvolt_per_K": {"a": {"300 K": [null, null, -78, null], "600 K": [-514, -318, -139, null], "900 K": [-567, -370, -183, null]}, "b": {"300 K": [-424, -232, -80, null], "600 K": [-515, -318, -140, null], "900 K": [-568, -371, -184, null]}, "c": {"300 K": [null, null, -79, null], "600 K": [-514, -318, -139, null], "900 K": [-567, -370, -183, null]}}, "conductivity_over_relaxation_time_1e18_per_ohm_m_s": {"300 K": [null, null, 4.6, null], "600 K": [0.047, 0.47, 4.6, null], "900 K": [0.046, 0.46, 4.5, null]}, "conductivity_over_relaxation_time_by_axis_1e18_per_ohm_m_s": {"a": {"300 K": [null, null, 4.7, null], "600 K": [0.047, 0.47, 4.6, null], "900 K": [0.046, 0.46, 4.6, null]}, "b": {"300 K": [0.048, 0.48, 4.7, null], "600 K": [0.048, 0.47, 4.7, null], "900 K": [0.047, 0.47, 4.6, null]}, "c": {"300 K": [null, null, 4.5, null], "600 K": [0.045, 0.45, 4.5, null], "900 K": [0.045, 0.44, 4.4, null]}}, "fermi_level_above_the_conduction_band_bottom_eV": {"300 K": [-0.06, 0.0, 0.13, null], "600 K": [-0.18, -0.05, 0.11, null], "900 K": [-0.32, -0.13, 0.08, null]}, "conductivity_mass_in_electron_masses": {"300 K": [null, null, 0.61, null], "600 K": [0.6, 0.6, 0.61, null], "900 K": [0.61, 0.61, 0.62, null]}, "seebeck_mass_in_electron_masses": {"300 K": [0.58, 0.58, 0.59, null], "600 K": [0.59, 0.59, 0.59, null], "900 K": [0.59, 0.59, 0.6, null]}, "highest_power_factor_over_relaxation_time_1e10_W_per_m_K2_s": {"300 K": null, "600 K": 8.9, "900 K": 16}, "doping_at_that_power_factor_per_cm3": {"300 K": null, "600 K": 1e+20, "900 K": 2e+20}, "seebeck_coefficient_at_that_power_factor_microvolt_per_K": {"300 K": null, "600 K": -132, "900 K": -133}, "gap_of_these_bands_eV": 7.69}, "structure": {"cell": {"a": 8.425, "b": 8.345, "c": 5.622}, "sites": [["Li", "4a", 0.1989, 0.0825, 0], ["H", "4a", 0.01, 0.1793, 0.4846], ["H", "4a", 0.0926, 0.6471, 0.923], ["H", "4a", 0.1003, 0.3388, 0.3594], ["S", "4a", 0.1891, 0.9361, 0.5024], ["O", "4a", 0.0133, 0.2995, 0.4678], ["O", "4a", 0.0221, 0.9887, 0.5301], ["O", "4a", 0.1984, 0.7753, 0.4032], ["O", "4a", 0.2319, 0.554, 0.8396], ["O", "4a", 0.2322, 0.4427, 0.2392]], "relaxed_in": "r²SCAN", "starting_structure": "a calculated one from the Materials Cloud three-dimensional crystals database, as copied in the data set Massive Atomic Diversity"}, "ground_state": {"method": "r²SCAN", "program": "dft", "energy_above_hull_meV_per_atom": 10, "magnetic_order": "none"}, "notes_on_the_results": {"notes": ["The bands are r²SCAN's, corrected by a fit to HSE06's own levels at 36 k-points. Near the edges the fit misses a point that is left out of it by about 1 meV, on average.", "The bands have a gap of 7.69 eV, against a gap of 6.46 eV in r²SCAN with spin–orbit coupling.", "Within 0.3 eV of their bottom, the conduction bands have minima at Γ (one valley).", "The sums count the calculated bands' states within 1.2 eV of the band edges, with BoltzTraP2's limit on the Fermi function's argument (fd._FD_XMAX) set to 60. For the second set, our script finds the mean squared velocity at each energy in bins of 0.005 meV, on up to eight randomly shifted k-meshes.", "BoltzTraP2 interpolated the bands from 223 k-points that symmetry leaves distinct, and misses further points near the edges by about 1 meV. The crystal's lattice planes lie up to 8.4 Å apart, so each k-point near a band edge was put on a line of 12 across the zone, at right angles to those planes. As a check, the sums were repeated with lines of half as many, and with a Fourier series that is smoother from one line to the next, each time with other random shifts. That changes the given tables of Seebeck coefficients and conductivities by 5% or less, with a coefficient's size taken as at least 86 μV/K and at most 500. Any that it changes by over 5%, or doesn't give, is null, as is an axis's coefficient wherever its conductivity is. So is any mass or power factor that rests on one, or itself changes by over 10%, or whose best doping isn't settled.", "A Seebeck coefficient is also null where the Fermi level would lie over 0.5 eV beyond the gap, which wasn't calculated."]}, "run_times": {"this_property": ["r²SCAN+SOC single point with band energies, 4 runs (40 atoms, 24 k-points): from 20 s (bands at 4 k-points) to 62 s (bands at 57 k-points) on 16 vCPUs (AMD EPYC), summing to 2.3 min.", "Gaussian-process model of a hybrid's correction to the bands, 3 runs: 1 to 2 s each on 4 vCPUs (Intel Xeon), summing to 4 s.", "HSE06+SOC single point with band energies, 3 runs (40 atoms, 12 k-points, light settings): from 95 s (bands at 9 k-points) to 2.5 min (bands at 12 k-points) on 32 vCPUs (AMD EPYC), summing to 6.6 min.", "r²SCAN+SOC single point with band energies, 2 runs (40 atoms, 24 k-points): 95 s (bands at 83 k-points) and 1.8 min (bands at 84 k-points) on 16 vCPUs (Intel Xeon).", "BoltzTraP2, band interpolation and Boltzmann transport, 3 runs (40 atoms, 28 bands): from 21 s (223 irreducible k-points) to 33 s (126 irreducible k-points) on 4 vCPUs (AMD EPYC), summing to 84 s.", "BoltzTraP2, band interpolation and search for valleys (40 atoms, 28 bands, 62 irreducible k-points): 3 s on 4 vCPUs (AMD EPYC).", "Together these used 5.2 vCPU-hours."]}}